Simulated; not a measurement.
{"title": "HBr turning OH into H₂O, on bare β-Ga₂O₃(010) (after 1 HBr)", "sort": "an anion's removal by an acid", "process": "chemical etching, by neutral molecules or atoms in a vacuum, with no ions, light or solvent", "equation": "*Ga + *OH + HBr(g) → *Ga–Br + H₂O(g)", "notation": "A star marks an atom that is bound to the rest of the solid, a dot a dangling bond, and (g) one molecule or atom in the gas. A cation is written with every halogen that touches it, shared ones included, and without its other anions, so that isn't its valence.", "surface": "bare β-Ga₂O₃(010). The surface had already been through *Ga + *O + HBr(g) → *Ga–Br + *O–H. Each earlier step gave the lowest such product that a search found, whatever its barrier.", "molecules": ["HBr, hydrogen bromide"], "series": [{"series": "A molecule parts over two of the surface's atoms (the etchant: HBr; the proton's relay: none; the earlier steps: 1 × HBr on one anion; the atoms to which its halves are drawn: a cation and OH)", "what_changes": "the surface and its site", "here": "bare β-Ga₂O₃(010); Ga and OH"}, {"series": "A molecule parts over two of the surface's atoms (the etchant: HX; the proton's relay: none; the surface: bare β-Ga₂O₃(010); the earlier steps: 1 × HX on one O; the atoms to which its halves are drawn: Ga and OH)", "what_changes": "the halogen X", "here": "Br"}], "method": {"slab": "The slab was cut from the bulk crystal, with 6 planes, of which the lowest 2 are held. Its back is bare and relaxed. For this record DFT relaxed all but the 40 held atoms of the slab's 122 (Ga₄₈HO₇₂Br), in a periodic cell of 11.59 by 12.21 Å at 104° (1.37 nm²) that is 25 Å high. The cell's sides and the held atoms' places were set beforehand, with our DFT code, another plane-wave PAW code.", "dft": "Plane-wave PAW DFT in VASP 6.6.1, with a cutoff of 500 eV, the Γ point alone, Gaussian smearing of 0.01 eV and a dipole correction. Each gas is one molecule in a box, at the same cutoff. The PAW datasets are VASP's Br_GW, Ga_d, H_GW and O_GW_new, whose projectors are applied in real space on slabs. Structures were converged on r²SCAN+rVV10's own forces, to 0.03 eV/Å unless a doubt says otherwise, by our optimiser, in which a learned potential only chooses the next point. Each energy is then a single point from a fresh start, with its total moment held at a whole number. Where a closed shell on a slab had orbitals that polarise easily, or a narrow gap, a start with opposed moments was tried too, and a triplet if that won, if the gap was narrow or, in r²SCAN+rVV10, if one atom had filled and empty levels close together. A molecule with a small gap was tried at other total moments. Other methods began from r²SCAN+rVV10's moments, and on a slab kept an open shell's total. The lowest state is given, and that search can miss a lower one. The values in HSE06-D3(BJ), rev-vdW-DF2 and RPBE are such single points on r²SCAN+rVV10's structures, and not those methods' own minima or saddles. RPBE has no dispersion term, so can put a state that dispersion binds, as it does a large adsorbed molecule, far too high. Short launches in RPBE start each run, seed its spins, and print the charges of r²SCAN+rVV10's orbitals, which they then hold still. Their energies and forces, of which VASP can warn, aren't used. HSE06's exact exchange is on VASP's coarser grid (PRECFOCK = Fast), which by an estimate puts about 1% of such cases off by 0.02 to 0.05 eV, or over 10% of a small value.", "search": "Paths were searched with the potential PET-MAD (PET-MAD-S 1.6, learned from r²SCAN without spin), with D3(BJ) added. From 2 choices of reacting atoms it relaxed 103 poses with the bonds half made, tried to climb from 9 of them to saddles, and drove the bonds from 10 other starts, and found 14 paths, repeats included. 4 of the lowest paths were then tried in DFT. The record gives one that runs downhill from the gas if there is one, and otherwise the lowest, preferring those without side reactions. Each saddle has a negative curvature in DFT, and was followed down on both sides. A lower path, or another reaction altogether, may exist. Any barrier between the gas and the path's start wasn't searched for in DFT. Beside those counts, a second search from 27 new starts, with another learned potential, offered DFT two further paths. The path that is given came from it. The lowest product was also sought by a second search, from new starts.", "zero_point_terms": "They are harmonic, from the vibrations of 12 atoms at and around the reacting bonds, with all the others held. DFT's are from central differences of 0.03 Å, which soften the turning of an X–H, so that a free H₂'s or HF's reads up to about 200i cm⁻¹. "}, "known_errors": ["This sort of step hasn't been checked against measurements. Where 17 saddles from the same search were set against experiments, mostly for small molecules on silicon and metals, r²SCAN+rVV10's energy from the gas was off by 0.38 eV on average (70% of their mean size), and too low in 16. These checks, and any counts of repeated searches, are from calculations in our DFT code, another code. The quickest 26 of 28 steps that were searched afresh in both codes had the same sort of outcome, though in one a search found only a part of the path. Their r²SCAN+rVV10 barriers and other energies differed by a mean 0.018 eV (under 2%), and by at most 0.05 eV but for two reaction energies (0.13 and 0.28 eV), whose searches probably found different products. The other 2 weren't compared.", "In a random 44 steps with a whole barrier, a harder search from another seed moved that by a mean 0.04 eV (3%), and lowered no highest saddle by over 0.05 eV, but in two it found only a barrier 0.3 or 0.5 eV (5 or 48%) higher. Of eight with a partial or stray path, it lowered one by 1.05 eV (75% of those barriers' mean). Of 11 with no barrier, it gave a saddle in one. ", "Energies are electronic ones, extrapolated to no smearing, with no zero-point, thermal or entropy terms and no spin–orbit coupling. They hold for this slab and coverage, and the slab's size wasn't varied for this case.", "A surface that earlier steps prepared may not be in its lowest form. "], "doubts": ["Some of these results are doubtful; see the notes after them."], "reacting_bonds": {"mechanism_searched": "The molecule's Br goes to Ga. Its H goes to OH, which leaves as H₂O.", "site_and_mechanism": "over two bonded atoms", "bonds_to_form": ["Ga101–Br123", "O113–H124"], "bonds_to_break": ["Br123–H124"], "bonds_free_to_break_or_stay": ["O113–Ga101", "O113–Ga103"]}, "outcome": "One saddle was found on the path. The step's largest rise is from the path's end to the products apart. Once what leaves is taken away, Br123 moves by 1.7 Å and bonds to Ga103. No path with both motions was calculated, and one may rise higher.", "values": [{"quantity": "barrier", "definition": "The energy of the saddle less that of the path's start.", "eV": {"r²SCAN+rVV10": 0.51, "HSE06-D3(BJ)": 0.58, "rev-vdW-DF2": 0.46, "RPBE": 0.41}, "agreement": "The slab's 3 methods with dispersion span 0.12 eV, or 24% of r²SCAN+rVV10's value.", "zero_point_term_to_add_eV": {"r²SCAN+rVV10": -0.04}}, {"quantity": "saddle's energy from the gas", "definition": "The energy of the saddle less that of the reactants apart. It's negative where the saddle lies below the gas's level.", "eV": {"r²SCAN+rVV10": -0.19, "HSE06-D3(BJ)": -0.13, "rev-vdW-DF2": -0.12, "RPBE": 0.34}, "agreement": "The slab's 3 methods with dispersion agree on the sign, and span 0.07 eV, or 37% of r²SCAN+rVV10's value. RPBE, without dispersion, has the opposite sign to r²SCAN+rVV10.", "zero_point_term_to_add_eV": {"r²SCAN+rVV10": 0.01}}, {"quantity": "reverse barrier", "definition": "The energy of the saddle less that of the path's end.", "eV": {"r²SCAN+rVV10": 1.28, "HSE06-D3(BJ)": 1.36, "rev-vdW-DF2": 1.14, "RPBE": 0.97}, "agreement": "The slab's 3 methods with dispersion span 0.22 eV, or 17% of r²SCAN+rVV10's value.", "zero_point_term_to_add_eV": {"r²SCAN+rVV10": -0.14}}, {"quantity": "largest rise", "definition": "Each method's own largest rise from one state to a later one, between the reactants and the products, among the states that it calculated. In r²SCAN+rVV10 it's from the path's end to the products apart.", "eV": {"r²SCAN+rVV10": 1.37, "HSE06-D3(BJ)": 1.24, "rev-vdW-DF2": 1.16, "RPBE": 0.64}, "agreement": "The slab's 3 methods with dispersion span 0.21 eV, or 15% of r²SCAN+rVV10's value.", "zero_point_term_to_add_eV": {"r²SCAN+rVV10": -0.1}}, {"quantity": "adsorption energy", "definition": "The energy of the path's start less that of the reactants apart. It's negative where the gas binds, before it reacts. Only places near the reacting sites were searched.", "eV": {"r²SCAN+rVV10": -0.7, "HSE06-D3(BJ)": -0.71, "rev-vdW-DF2": -0.58, "RPBE": -0.07}, "agreement": "The slab's 3 methods with dispersion agree on the sign, and span 0.13 eV, or 19% of r²SCAN+rVV10's value. RPBE, without dispersion, has the same sign as r²SCAN+rVV10.", "zero_point_term_to_add_eV": {"r²SCAN+rVV10": 0.05}}, {"quantity": "reaction energy", "definition": "The energy of the products apart less that of the reactants apart. It's negative where the step releases energy. The surface after was relaxed from this path's end, and may not be in its lowest form.", "eV": {"r²SCAN+rVV10": -0.09, "HSE06-D3(BJ)": -0.25, "rev-vdW-DF2": -0.1, "RPBE": 0.01}, "agreement": "The slab's 3 methods with dispersion agree on the sign, and span 0.16 eV.", "zero_point_term_to_add_eV": {"r²SCAN+rVV10": 0.05}}, {"quantity": "reaction energy before anything leaves", "definition": "The energy of the path's end less that of the reactants apart.", "eV": {"r²SCAN+rVV10": -1.47, "HSE06-D3(BJ)": -1.5, "rev-vdW-DF2": -1.26, "RPBE": -0.63}, "agreement": "The slab's 3 methods with dispersion agree on the sign, and span 0.24 eV, or 16% of r²SCAN+rVV10's value. RPBE, without dispersion, has the same sign as r²SCAN+rVV10.", "zero_point_term_to_add_eV": {"r²SCAN+rVV10": 0.15}}, {"quantity": "desorption energy of what leaves", "definition": "The energy of the products apart less that of the path's end. It includes the surface's relaxation afterwards, and no barrier to it was searched for.", "eV": {"r²SCAN+rVV10": 1.37, "HSE06-D3(BJ)": 1.24, "rev-vdW-DF2": 1.16, "RPBE": 0.64}, "agreement": "The slab's 3 methods with dispersion agree on the sign, and span 0.21 eV, or 15% of r²SCAN+rVV10's value. RPBE, without dispersion, has the same sign as r²SCAN+rVV10.", "zero_point_term_to_add_eV": {"r²SCAN+rVV10": -0.1}}], "rate_constants": {"about": "log₁₀ of rates in s⁻¹ over one saddle at one site, by harmonic transition-state theory. Each takes its method's energies, and r²SCAN+rVV10's quantum vibrations of the atoms that the zero-point terms cover, with those under 50 cm⁻¹ raised to that. The spread is that of the methods with dispersion. It isn't the whole error, since tunnelling, other paths, anharmonic motion and the other atoms' entropy are left out. None is given where a barrier is too low for the theory, or from a molecule that the method binds by under 3kT. They haven't been checked against measurements, and aren't rates of growth or etching.", "tables": [{"of": "From the gas over the saddle. It's for a free site and an ideal gas at 1 Torr, and holds while adsorbed molecules mostly desorb again. None is given where they would mostly fill the site.", "rates": [{"celsius": 25, "log10_per_second": {"r²SCAN+rVV10": null, "HSE06-D3(BJ)": null, "rev-vdW-DF2": 4.4, "RPBE": -3.4}}, {"celsius": 250, "log10_per_second": {"r²SCAN+rVV10": 4.2, "HSE06-D3(BJ)": 3.7, "rev-vdW-DF2": 3.6, "RPBE": -0.9}, "spread_in_decades": 0.6}, {"celsius": 600, "log10_per_second": {"r²SCAN+rVV10": 3.6, "HSE06-D3(BJ)": 3.3, "rev-vdW-DF2": 3.3, "RPBE": 0.6}, "spread_in_decades": 0.3}]}, {"of": "From the path's start over the saddle. The molecule can desorb instead, so this doesn't rank gases by how readily they react. Another stretch of the step rises by more than this barrier, so the whole step can be slower.", "rates": [{"celsius": 25, "log10_per_second": {"r²SCAN+rVV10": 4.5, "HSE06-D3(BJ)": 3.3, "rev-vdW-DF2": 5.3, "RPBE": null}, "spread_in_decades": 2.0}, {"celsius": 250, "log10_per_second": {"r²SCAN+rVV10": 7.8, "HSE06-D3(BJ)": 7.1, "rev-vdW-DF2": 8.3, "RPBE": null}, "spread_in_decades": 1.2}, {"celsius": 600, "log10_per_second": {"r²SCAN+rVV10": 9.6, "HSE06-D3(BJ)": 9.2, "rev-vdW-DF2": 9.9, "RPBE": null}, "spread_in_decades": 0.7}]}, {"of": "Backwards from the path's end over the saddle. The molecule can desorb instead, so this doesn't rank gases by how readily they react.", "rates": [{"celsius": 25, "log10_per_second": {"r²SCAN+rVV10": -6.4, "HSE06-D3(BJ)": -7.9, "rev-vdW-DF2": -4.1, "RPBE": -1.2}, "spread_in_decades": 3.8}, {"celsius": 250, "log10_per_second": {"r²SCAN+rVV10": 2.0, "HSE06-D3(BJ)": 1.2, "rev-vdW-DF2": 3.4, "RPBE": 5.0}, "spread_in_decades": 2.2}, {"celsius": 600, "log10_per_second": {"r²SCAN+rVV10": 6.6, "HSE06-D3(BJ)": 6.0, "rev-vdW-DF2": 7.4, "RPBE": 8.3}, "spread_in_decades": 1.4}]}]}, "notes": ["Where two minima follow each other on the path, the saddle between them wasn't located. They can differ in conformation or in bonding.", "A separate search over sites and conformers found no product of this equation alone that lies more than 0.05 eV below this path's."], "states": {"about": "All of these are r²SCAN+rVV10's, unless a key names another method. An atom's number is its place in the cell, and a bonded neighbour is any atom within about 1.3 times the sum of the covalent radii, which at a saddle can be a mere contact. Energies count from the surface before the step, with any arriving gas far away. An imaginary wavenumber is from DFT's curvature along a direction that the optimiser's model gave, so its size is roughly a lower limit. Stiff vibrations are the harmonic ones above 1300 cm⁻¹, of the atoms around the reacting bonds alone. A slab's gap and edges are those of the whole thin slab at its k-points, surface states and underside included, so they aren't the material's own. Where a molecule has no bound empty level, its LUMO is a state of its box. The dipole is the whole cell's, and is positive where its positive end is on top. Bader's charges are from VASP's smooth valence density, in basins that critic2 found, and in tests lay up to 0.23 e from those of our DFT code (about 6% of Si's, and 10% of H's). ", "in_order": [{"state": "the surface before the step", "is": "a minimum", "lengths_Å": {"O113–Ga101": 1.93, "O113–Ga103": 1.95}, "stiff_vibrations_per_cm": [3450], "bonded_neighbours_Å": {"Ga101": "O110 1.77, O99 1.87, O113 1.93, O111 1.95", "Ga103": "O112 1.79, O115 1.86, O97 1.88, O113 1.95", "O113": "H122 0.98, Ga101 1.93, Ga103 1.95"}, "bader_charges_e": {"Ga101": 1.89, "Ga103": 1.91, "O113": -1.29}, "gap_eV": {"r²SCAN+rVV10": 1.86, "HSE06-D3(BJ)": 3.03}, "band_edges_from_the_vacuum_eV": {"r²SCAN+rVV10": {"highest_filled": -6.55, "lowest_empty": -4.7}, "HSE06-D3(BJ)": {"highest_filled": -7.35, "lowest_empty": -4.32}}, "dipole_e_Å": -0.15}, {"state": "the arriving gas", "is": "a molecule of HBr", "lengths_Å": {"Br123–H124": 1.42}, "stiff_vibrations_per_cm": [2650], "bonded_neighbours_Å": {"Br123": "H124 1.42", "H124": "Br123 1.42"}, "bader_charges_e": {"Br123": -0.13, "H124": 0.13}, "homo_lumo_gap_eV": {"r²SCAN+rVV10": 6.77, "HSE06-D3(BJ)": 7.31}}, {"state": "the path's start", "is": "a minimum", "energy_eV": -0.7, "lengths_Å": {"Ga101–Br123": 3.77, "O113–H124": 5.88, "Br123–H124": 1.43, "O113–Ga101": 1.92, "O113–Ga103": 1.96}, "stiff_vibrations_per_cm": [2547, 3458], "bonded_neighbours_Å": {"Ga101": "O110 1.78, O99 1.86, O113 1.92, O111 1.94", "Ga103": "O112 1.79, O115 1.86, O97 1.88, O113 1.96", "O113": "H122 0.98, Ga101 1.92, Ga103 1.96", "Br123": "H124 1.43, Ga104 2.66", "H124": "Br123 1.43"}, "bader_charges_e": {"Ga101": 1.88, "Ga103": 1.91, "O113": -1.3, "Br123": -0.04, "H124": 0.16, "sum over the atoms from the gas": 0.12}, "gap_eV": {"r²SCAN+rVV10": 1.86, "HSE06-D3(BJ)": 3.03}, "dipole_e_Å": 0.28, "other_bonds_since_the_reactants": "Ga104–Br123 formed, and O90–Ga104 parted"}, {"state": "intermediate 1", "is": "a minimum", "energy_eV": -0.37, "lengths_Å": {"Ga101–Br123": 2.93, "O113–H124": 3.69, "Br123–H124": 1.43, "O113–Ga101": 1.95, "O113–Ga103": 1.94}}, {"state": "the saddle", "is": "a saddle", "energy_eV": -0.19, "lengths_Å": {"Ga101–Br123": 2.74, "O113–H124": 1.48, "Br123–H124": 1.54, "O113–Ga101": 2.14, "O113–Ga103": 1.96}, "angles_deg": {"H124–Br123–Ga101": 60, "O113–Ga101–Br123": 71, "Br123–H124–O113": 147, "Ga101–O113–H124": 80, "Ga103–O113–H124": 129}, "imaginary_wavenumber_per_cm": 207, "stiff_vibrations_per_cm": [1518, 3362], "bonded_neighbours_Å": {"Ga101": "O110 1.77, O99 1.90, O111 1.94, O113 2.14, Br123 2.74", "Ga103": "O112 1.78, O115 1.86, O97 1.88, O113 1.96", "O113": "H122 0.99, Ga103 1.96, Ga101 2.14", "Br123": "H124 1.54, Ga101 2.74", "H124": "Br123 1.54"}, "bader_charges_e": {"Ga101": 1.85, "Ga103": 1.91, "O113": -1.28, "Br123": -0.34, "H124": 0.36}, "gap_eV": {"r²SCAN+rVV10": 1.88, "HSE06-D3(BJ)": 3.05}, "dipole_e_Å": -0.21}, {"state": "the path's end", "is": "a minimum", "energy_eV": -1.47, "lengths_Å": {"Ga101–Br123": 2.33, "O113–H124": 0.99, "Br123–H124": 2.19, "O113–Ga101": 3.84, "O113–Ga103": 1.91}, "stiff_vibrations_per_cm": [1522, 2670, 3299], "bonded_neighbours_Å": {"Ga101": "O110 1.77, O99 1.93, O111 1.96, Br123 2.33", "Ga103": "O112 1.77, O115 1.84, O97 1.89, O113 1.91", "O113": "H124 0.99, H122 1.02, Ga103 1.91", "Br123": "Ga101 2.33", "H124": "O113 0.99"}, "bader_charges_e": {"Ga101": 1.75, "Ga103": 1.9, "O113": -1.34, "Br123": -0.51, "H124": 0.67}, "gap_eV": {"r²SCAN+rVV10": 1.86, "HSE06-D3(BJ)": 3.02}, "dipole_e_Å": -0.43}, {"state": "the surface after the step", "is": "a minimum", "lengths_Å": {"Ga101–Br123": 2.45}, "bonded_neighbours_Å": {"Ga101": "O110 1.76, O99 1.87, O111 1.93, Br123 2.45", "Ga103": "O112 1.77, O115 1.85, O97 1.88, Br123 2.46", "Br123": "Ga101 2.45, Ga103 2.46"}, "bader_charges_e": {"Ga101": 1.77, "Ga103": 1.8, "Br123": -0.45}, "gap_eV": {"r²SCAN+rVV10": 1.84, "HSE06-D3(BJ)": 3.0}, "band_edges_from_the_vacuum_eV": {"r²SCAN+rVV10": {"highest_filled": -6.67, "lowest_empty": -4.83}, "HSE06-D3(BJ)": {"highest_filled": -7.47, "lowest_empty": -4.47}}, "dipole_e_Å": -0.28, "other_bonds_since_the_reactants": "Ga103–Br123 formed"}, {"state": "the leaving gas", "is": "a molecule of H₂O", "lengths_Å": {"O113–H124": 0.96}, "stiff_vibrations_per_cm": [1638, 3783, 3886], "bonded_neighbours_Å": {"O113": "H124 0.96, H122 0.96", "H124": "O113 0.96"}, "bader_charges_e": {"O113": -1.25, "H124": 0.63}, "homo_lumo_gap_eV": {"r²SCAN+rVV10": 7.2, "HSE06-D3(BJ)": 7.96}}]}, "structures": {"about": "Positions in Å of the reacting groups and the atoms that hold them, with the vacuum along +z. The minima and saddles are r²SCAN+rVV10's. The slab is periodic in its plane, so two bonded atoms may be printed a cell apart.", "the path's start": "O97 1.59 0.04 12.15; O99 4.21 -0.04 12.13; Ga101 4.74 0.29 13.88; Ga103 1.73 -0.96 13.73; Ga104 7.37 -1.19 13.59; O110 5.91 1.63 13.91; O111 5.59 -1.46 13.84; O112 0.09 -1.65 13.96; O113 3.01 0.16 14.71; O115 3.04 -2.27 13.64; H122 2.71 1.04 15.01; Br123 7.97 0.12 15.82; H124 8.52 -1.09 16.36", "the saddle": "O97 1.58 0.02 12.14; O99 4.21 -0.05 12.21; Ga101 4.94 0.19 13.96; Ga103 1.71 -0.99 13.71; Ga104 7.33 -1.69 13.20; O110 5.90 1.68 13.82; O111 5.61 -1.62 13.75; O112 0.09 -1.71 13.94; O113 2.94 0.14 14.72; O115 3.03 -2.29 13.66; H122 2.64 1.07 14.88; Br123 5.05 -0.19 16.67; H124 3.69 -0.16 15.96", "the path's end": "O97 1.53 -0.02 12.21; O99 4.18 0.02 12.35; Ga101 5.15 0.21 14.01; Ga103 1.51 -1.18 13.71; Ga104 7.34 -1.77 13.13; O110 6.06 1.71 13.78; O111 5.65 -1.65 13.71; O112 0.00 -2.11 13.75; O113 1.48 0.09 15.14; O115 3.00 -2.26 13.72; H122 1.09 0.96 14.75; Br123 4.42 -0.11 16.20; H124 2.34 0.25 15.59"}, "notes_on_the_results": {"doubts": ["One of the potential's lowest adsorbed complexes reacted as DFT relaxed it, by this step or another, so there may be a way with no barrier.", "In the path's start, from which the barrier counts, the gas is bonded to Ga104 and not to the reacting site. It binds there by 0.70 eV in r²SCAN+rVV10, so much of that value may be its release, and not the reaction's own barrier."]}, "run_times": ["search for the lowest product with the learned potential PET-MAD and D3(BJ), 2 runs (122 to 124 atoms): 269 to 342 s each on 16 vCPUs (AMD EPYC, Intel Xeon).", "r²SCAN+rVV10 relaxation in VASP, with the learned potential PET-MAD choosing the steps, 13 runs (120 to 124 atoms): 763 to 2,891 s each on 32 vCPUs (AMD EPYC, Intel Xeon).", "r²SCAN+rVV10 single point in VASP, after a rough start in RPBE, 17 runs (120 to 124 atoms): 482 to 1,551 s each on 32 vCPUs (AMD EPYC, Intel Xeon).", "r²SCAN+rVV10 relaxation of a molecule in VASP, with the learned potential PET-MAD choosing the steps, 2 runs (2 to 3 atoms): 61 to 172 s each on 8 vCPUs (AMD EPYC).", "r²SCAN+rVV10 single point of a molecule in VASP, after a rough start in RPBE, 2 runs (2 to 3 atoms): 73 to 95 s each on 8 vCPUs (AMD EPYC).", "relaxations with the learned potential PET-MAD and D3(BJ), 2 runs (121 to 122 atoms): 185 to 385 s each on 8 vCPUs (AMD EPYC).", "search for the step's paths with the learned potential PET-MAD and D3(BJ) (124 atoms): 3,321 s on 16 vCPUs (AMD EPYC).", "starts for a second search with the learned potential PET-MAD and D3(BJ) (124 atoms): 409 s on 8 vCPUs (AMD EPYC).", "searches for saddles and their ends with a learned potential, and not DFT (124 atoms): 85 s on one shared H100.", "single points on a second search's paths with the learned potential PET-MAD and D3(BJ) (124 atoms): 130 s on 4 vCPUs (AMD EPYC).", "r²SCAN+rVV10 search for saddles and their ends in VASP, with the learned potential PET-MAD choosing the steps (124 atoms): 16,512 s on 32 vCPUs (Intel Xeon).", "first guesses at the step's saddles with the learned potential PET-MAD and D3(BJ) (124 atoms): 342 s on 16 vCPUs (AMD EPYC).", "relaxations with a learned potential, and not DFT (121 atoms): 22 s on one shared H100.", "checks of the proposed structures with the learned potential PET-MAD and D3(BJ) (124 atoms): 42 s on 8 vCPUs (AMD EPYC).", "rev-vdW-DF2 single point of a molecule in VASP, after a rough start in RPBE, 2 runs (2 to 3 atoms): 32 to 36 s each on 8 vCPUs (AMD EPYC, Intel Xeon).", "RPBE single point of a molecule in VASP, after a rough start in RPBE, 2 runs (2 to 3 atoms): 13 to 15 s each on 8 vCPUs (AMD EPYC, Intel Xeon).", "HSE06-D3(BJ) single point of a molecule in VASP, after a rough start in RPBE, 2 runs (2 to 3 atoms): 18 to 23 s each on 8 vCPUs (AMD EPYC, Intel Xeon).", "rev-vdW-DF2 single point in VASP, after a rough start in RPBE, 5 runs (121 to 124 atoms): 648 to 805 s each on 16 vCPUs (AMD EPYC, Intel Xeon).", "RPBE single point in VASP, after a rough start in RPBE, 5 runs (121 to 124 atoms): 485 to 634 s each on 16 vCPUs (AMD EPYC, Intel Xeon).", "HSE06-D3(BJ) single point in VASP, after a rough start in RPBE, 5 runs (121 to 124 atoms): 1,484 to 2,233 s each on 32 vCPUs (AMD EPYC, Intel Xeon).", "r²SCAN+rVV10 force constants by finite differences in VASP, 5 runs (121 to 124 atoms): 9,569 to 25,118 s each on 32 vCPUs (AMD EPYC, Intel Xeon).", "r²SCAN+rVV10 force constants by finite differences in VASP, 2 runs (2 to 3 atoms): 238 to 381 s each on 8 vCPUs (AMD EPYC, Intel Xeon)."]}